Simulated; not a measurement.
{"formula": "Li2W2O7", "space_group": "P-1", "property": "refractive index and optical absorption", "method": {"name": "r²SCAN by independent particles, moved to HSE06's gap, without excitons, local fields, phonons or spin–orbit coupling", "program": "dft", "known_error": "In our tests on 54 crystals with direct gaps over 1.2 eV, it missed the refractive index measured below the gap by 3% on average, while Abbe numbers were about a quarter too high, and absorption near the edge was often only half the measured."}, "notes": ["If p, d or f levels of W form a band edge, spin–orbit coupling mixes them, which can brighten a weak or forbidden transition, though not one that parity forbids, and can shrink the spread between polarisations.", "The onsets share the error of HSE06's gap. In our tests on 35 oxides of early transition metals to which it gave over 4 eV, HSE06's gap was always wider than the measured one, mostly an edge of absorption, by 1.0 eV on average.", "Coordinates of k are in the reciprocal axes of the conventional cell.", "The remaining notes are on the crystal's structure and ground state.", "In a wide-gap oxide of Ti, V, Nb, Ta, Mo or W, the gap in r²SCAN is typically 0 to 15% below the measured edge of absorption, by our tests."], "structure": {"cell": {"a": 5.06, "b": 7.05, "c": 8.33, "alpha": 69.66, "beta": 77.45, "gamma": 84.83}, "sites": [["Li", "2i", 0.1409, 0.5024, 0.2667], ["Li", "2i", 0.3094, 0.2393, 0.9046], ["W", "2i", 0.1873, 0.9508, 0.3354], ["W", "2i", 0.3017, 0.7465, 0.822], ["O", "2i", 0.0497, 0.1065, 0.1323], ["O", "2i", 0.0798, 0.7119, 0.3679], ["O", "2i", 0.1789, 0.5216, 0.8201], ["O", "2i", 0.1801, 0.9144, 0.5749], ["O", "2i", 0.353, 0.2523, 0.2999], ["O", "2i", 0.3554, 0.6868, 0.0362], ["O", "2i", 0.4608, 0.0622, 0.766]], "relaxed_in": "r²SCAN", "starting_structure": "a measured one from the Crystallography Open Database"}, "values": {"refractive_index_at_long_wavelengths": 1.98, "electronic_permittivity": 3.92, "refractive_index_at_589_nm": 2.03, "refractive_index_at_589_nm_by_polarisation": {"at 39° from b": 1.96, "at 10° from c": 2.05, "at 37° from a": 2.07}, "birefringence_at_long_wavelengths": 0.107, "birefringence_at_589_nm": 0.115, "abbe_number": 30, "onset_of_direct_absorption_at_1_per_μm_eV": 5.24, "onset_above_band_gap_eV": 0.1, "onset_of_direct_absorption_at_10_per_μm_eV": 5.44, "direct_absorption_at_589_nm_per_μm": 0, "efficiency_of_an_ideal_solar_cell_0.5_μm_thick_by_direct_absorption_percent": 0.0}, "ground_state": {"method": "r²SCAN", "program": "dft", "energy_above_hull_meV_per_atom": 0, "magnetic_order": "none"}, "notes_on_the_results": {"notes": ["Every transition is moved up by 1.08 eV, which makes the least direct gap 5.20 eV, as in HSE06. The band gap in HSE06 is 5.13 eV, and without phonons nothing is absorbed between the two.", "The transition across r²SCAN's least direct gap, at a point near k = (0.44, 0.33, 0.2), is weak: its Kane energy 2|p|²/m is 0.02 eV, as a mean over polarisations. The first transition at that point whose mean Kane energy is 1 eV or more lies 1.19 eV higher.", "Some polarisation reaches 1 per μm at 5.21 eV, and at 5.39 eV all of them do, a spread of 0.18 eV. The first polarisation lies at 28° from b and the last nearly perpendicular to the ac plane, 43° apart.", "Up to 12 eV, the mean ε₂, smoothed, has peaks of 7.2 at 6.9 eV and 5.2 at 10.9 eV."]}, "run_times": {"this_property": ["HSE06 single point with band energies (22 atoms, 24 k-points, bands at 6 k-points): 24 s on 16 vCPUs (AMD EPYC).", "r²SCAN single point with independent-particle optics, 2 runs (22 atoms, 60 k-points): 15 s (1 k-point for the optics, 57 empty bands) and 2.7 min (81 empty bands) on 16 vCPUs (AMD EPYC).", "Together these used 53 vCPU-minutes."]}}